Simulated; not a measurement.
{"formula": "K2AgAcF8", "space_group": "P-1", "property": "refractive index and optical absorption", "method": {"name": "r²SCAN by independent particles, moved to HSE06's gap, without excitons, local fields, phonons or spin–orbit coupling", "program": "dft", "known_error": "In our tests on 54 crystals with direct gaps over 1.2 eV, it missed the refractive index measured below the gap by 3% on average, while Abbe numbers were about a quarter too high, and absorption near the edge was often only half the measured."}, "notes": ["If this gap lies between the filled and the empty d levels of Ag, excitations within that shell can absorb light far below it.", "The onsets share the error of HSE06's gap. In our one test on a compound with trivalent Cu, Ag or Au, the mixed-valent AgO, HSE06's gap was a few tenths of an eV narrower than the measured one, though it often overstates other metals' gaps between d levels.", "Coordinates of k are in the reciprocal axes of the conventional cell.", "The remaining notes are on the crystal's structure and ground state.", "In our tests on oxides and fluorides of Cu or Ag that is beyond divalent, the gap in r²SCAN was typically 45 to 65% narrower than HSE06's, which may itself be too wide."], "caution": "Some of these results are doubtful; see the notes after them.", "values": {"refractive_index_at_long_wavelengths": 1.57, "electronic_permittivity": 2.47, "refractive_index_at_589_nm": 1.61, "refractive_index_at_589_nm_by_polarisation": {"at 42° from b": 1.45, "at 36° from c": 1.66, "at 35° from a": 1.7}, "birefringence_at_long_wavelengths": 0.21, "birefringence_at_589_nm": 0.253, "abbe_number": 16, "onset_of_direct_absorption_at_1_per_μm_eV": 2.96, "onset_above_band_gap_eV": 0.02, "onset_of_direct_absorption_at_10_per_μm_eV": 4.27, "direct_absorption_at_589_nm_per_μm": 0, "efficiency_of_an_ideal_solar_cell_0.5_μm_thick_by_direct_absorption_percent": 4.2}, "structure": {"cell": {"a": 4.214, "b": 6.09, "c": 8.225, "alpha": 83.73, "beta": 88.45, "gamma": 85.52}, "sites": [["K", "2i", 0.4931, 0.4901, 0.7617], ["Ag", "1a", 0, 0, 0], ["Ac", "1b", 0, 0, 0.5], ["F", "2i", 0.0353, 0.2703, 0.2676], ["F", "2i", 0.0487, 0.1713, 0.7877], ["F", "2i", 0.3799, 0.8094, 0.9729], ["F", "2i", 0.4886, 0.2216, 0.5294]], "relaxed_in": "r²SCAN", "starting_structure": "a calculated one from the Alexandria database"}, "ground_state": {"method": "r²SCAN", "program": "dft", "energy_above_hull_meV_per_atom": 73, "magnetic_order": "none"}, "notes_on_the_results": {"notes": ["Every transition is moved up by 1.39 eV, which makes the least direct gap 2.96 eV, as in HSE06. The band gap in HSE06 is 2.94 eV, and without phonons nothing is absorbed between the two.", "The transition across r²SCAN's least direct gap, at the zone-boundary point k = (0.5, 0, 0), is weak: its Kane energy 2|p|²/m is 0.02 eV, as a mean over polarisations. The first transition at that point whose mean Kane energy is 1 eV or more lies 2.94 eV higher.", "Some polarisation reaches 1 per μm at 2.96 eV, and at 3.22 eV all of them do, a spread of 0.26 eV. The first polarisation lies at 39° from c and the last at 31° from b, 51° apart. In between, the strongest absorption falls back to 0.13 per μm, at 3.14 eV.", "Up to 10 eV, the mean ε₂, smoothed by 0.1 eV, has 5 peaks, of which the lowest in energy and the most prominent are 0.38 at 3.5 eV, 1.3 at 5.3 eV, 4.0 at 6.0 eV and 3.3 at 6.3 eV.", "Sunlight (AM1.5G) offers 2.2 mA/cm² above the band gap of 2.94 eV, of which a film 500 nm thick on a mirror, with no reflection at its front, absorbs 1.7. With only the radiative loss of a perfect absorber with that gap, a film's efficiency would be 4.2%.", "Spin–orbit coupling, which is left out, narrows the least direct gap by 0.09 eV, and may move the onsets by as much.", "In hindsight, the test on AgO probably shows no error of HSE06's."]}, "run_times": {"this_property": ["HSE06 single point with band energies (12 atoms, 48 k-points, bands at 7 k-points): 15 s on 16 vCPUs (AMD EPYC).", "r²SCAN single point with independent-particle optics, 2 runs (12 atoms, 84 k-points): 17 s (1 k-point for the optics, 31 empty bands) and 5.6 min (55 empty bands, k·p interpolation between the k-points) on 4 vCPUs (AMD EPYC).", "Together these used 27 vCPU-minutes."]}}